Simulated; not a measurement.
{"fragment": "HfI2", "formula": "HfI2", "face": "HfN(100)", "about": "Part of a network of reactions for the thermal atomic layer deposition of HfN on itself. The slab was cut from the crystal at rev-vdW-DF2's lattice (a = 4.529 Å), and is 6.9 Å thick, with its lowest 50% of atoms held and Hf and N outermost. In rev-vdW-DF2 it had the lowest surface energy of 6 endings with the film's own formula, of 6 low-index faces that aren't polar, each in its smallest cell. In rev-vdW-DF2's tests of this slab with Cl, CO and an adatom, a finer k-mesh than the energies' moved an energy of adsorption by up to 0.02 eV (1.1%), a wider cell (where the site was the same) by 0.01 eV (0.6%), and more held layers by 0.07 eV (3.0%), where the percentages are of those energies' mean size. Its low work function can bring the program's warning of density in the vacuum, but 7.5 Å more vacuum moved the energies of NH₃, NH₂ and Br by at most 0.001 eV (0.1% of their binding). Vibrations are taken on a rigid slab, so by the reduced mass the stretch of a bond to one of its N, other than H's, can be a quarter or more too low.", "method": "Plane-wave PAW DFT. rev-vdW-DF2 made the structures and vibrations, from starts that learned potentials proposed, and r²SCAN+rVV10, optB88-vdW and RPBE are single points on those structures. optB88-vdW is close kin to rev-vdW-DF2, so their agreement shows little, and RPBE has no dispersion, so it binds large fragments too weakly. A star marks what is adsorbed. Each fragment is alone in its cell on a clean face, where a film that grows is crowded and rough. Energies are electronic, with no zero-point energy unless they say so. The slab is Hf40N40, with its lowest 40 atoms held, in a cell of 1.03 nm² by 27.5 Å, with a dipole correction. Its k-mesh is 2×2 shifted for structures and 3×3 for energies, which are extrapolated from a Gaussian smearing of 0.2 eV. Each energy had a search for lower electronic states. rev-vdW-DF2's also tested for a magnet, and the other methods have spin only where it found one. Free molecules and solids were relaxed in rev-vdW-DF2 too, in cells and meshes of their own, and each method has one cutoff for them and the slab. Atoms count as bonded within 1.22 times the sum of their covalent radii plus 0.1 Å, and hollows of different stacking aren't told apart. Wavenumbers are with the slab held still, so by the reduced mass the stretch of a bond to one of its atoms is too low, by up to about half where that atom is much the lighter.", "search": "The learned potential PET-MAD relaxed 112 starts, which were made by docking it at random sites. It then tried 64 changes to the lowest. Another learned potential relaxed 144 more starts. DFT relaxed 2 of the proposed structures.", "known_errors": ["Against 9 binding energies of H, O and small molecules on Ru, Rh and Ir, derived from measurements, the mean absolute error was 0.33 eV (29% of the mean size) in rev-vdW-DF2, 0.49 (43%) in r²SCAN+rVV10, 0.33 (29%) in optB88-vdW and 0.29 (25%) in RPBE. In rev-vdW-DF2, all of them were too strong. RPBE's error is mostly that of NH₃ and two alkanes, which it binds too weakly or not at all. In rev-vdW-DF2, 7 differences between them of over 0.2 eV (0.61 on average) were 25% off, and 100% had the right sign. So rev-vdW-DF2 missed our pass mark (0.2 eV and 25%, with differences under 50% off and 85% right in sign). Trends between faces are barely tested. No measured case had a halogen, a precursor or a large ligand, or was on Mo or a compound.", "In all 26 whole reactions that were checked against tabulated enthalpies (of metal halides, carbonyls and RuO₄), all four methods put the way from the gaseous precursor to the film too far uphill, by a mean 1.6 to 1.9 eV a molecule (47% to 57% of the mean size). Their spread doesn't show this error, and how it's shared among the steps is unknown.", "A random 75 early fragments were searched again, about three times as hard and from another seed. In rev-vdW-DF2 that found a state over 0.1 eV lower (3% of a mean formation energy) in 6 of them, by at most 0.8 eV. The larger ones among them had had about 50 to 65 starts on PET-MAD, where later ones have 112."], "formation_energy_eV": {"reaction": "Hf(solid) + 2 HI(g) → HfI2* + H2(g)", "rev-vdW-DF2": -4.14, "r²SCAN+rVV10": -4.67, "optB88-vdW": -4.41, "RPBE": -3.16, "range": "1.51 eV, 37% of their mean size (0.53 eV without RPBE)", "signs": "agree"}, "in_rev-vdW-DF2": {"bonded": "Hf to 4 Hf and 1 N; I to 1 Hf (×2)", "bonds_to_the_slab_Å": {"Hf1–N(s)": [2.09], "Hf1–Hf(s)": [3.11, 3.11, 3.14, 3.14], "I2–Hf(s)": [3.04], "I3–Hf(s)": [3.04]}, "own_bonds_Å": {"Hf1–I2": 2.81, "Hf1–I3": 2.81}, "bader_charge_e": -0.31, "bader_charges_e": {"Hf1": 0.94, "I2": -0.62, "I3": -0.62}, "work_function_eV": {"clean": 2.87, "with_it": 3.48}, "d_band_centre_of_the_bonded_atoms_when_clean_eV": 1.44, "largest_move_of_a_slab_atom_Å": 0.12, "wavenumbers_cm-1": "31 32 48 72 77 80 116 162 175", "structure_Å": "Hf1 0.00 0.00 2.06; I2 -2.38 1.17 2.97; I3 2.38 -1.17 2.97; Hf(s) 1.03 2.06 -0.02; Hf(s) 2.07 -1.04 -0.05; Hf(s) -2.08 1.04 -0.05; Hf(s) -1.03 -2.06 -0.02; N(s) 0.00 0.00 -0.03"}, "run_times": ["a search for a fragment's poses with the learned potential PET-MAD (83 atoms): 509 s on 16 vCPUs (Intel Xeon).", "relaxations with a learned potential, and not DFT (83 atoms): 10 s on one shared H100.", "rev-vdW-DF2 relaxation of a slab, 3 runs (80 to 83 atoms): 41 to 2,921 s each on 16 vCPUs (AMD EPYC, Intel Xeon).", "rev-vdW-DF2 single point on a slab, with a search for lower electronic states, 3 runs (80 to 83 atoms): 36 to 1,335 s each on 16 vCPUs (AMD EPYC, Intel Xeon).", "r²SCAN+rVV10 single point on a slab, with a search for lower electronic states, 2 runs (80 to 83 atoms): 328 to 335 s each on 16 vCPUs (Intel Xeon).", "optB88-vdW single point on a slab, with a search for lower electronic states, 2 runs (80 to 83 atoms): 99 to 425 s each on 16 vCPUs (Intel Xeon).", "RPBE single point on a slab, with a search for lower electronic states, 2 runs (80 to 83 atoms): 94 to 116 s each on 16 vCPUs (AMD EPYC, Intel Xeon).", "rev-vdW-DF2 force constants of an adsorbate by finite differences in the DFT code (83 atoms): 413 s on 16 vCPUs (AMD EPYC)."]}